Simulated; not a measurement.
{"formula": "Rh9Ir2Cu", "space_group": "P4/mmm", "property": "plasma frequency and Fermi velocity", "method": {"name": "r²SCAN", "program": "The DFT code and BoltzTraP2 26.3.1", "known_error": "In our tests on 28 metals, its plasma frequencies missed the measured ones by 13% in the median and were mostly too high, most of all in the magnets Fe and FeSn, at 1.7 and 2.6 times the measured."}, "notes": ["BoltzTraP2 interpolated the bands from 2052 irreducible k-points. The sums over the Fermi surface are at 300 K, without spin–orbit coupling. The plasma frequency is Drude's, unscreened. All electrons are taken to have one mean free path λ, which isn't calculated. Correlations that make electrons heavier are left out."], "values": {"plasma_frequency_eV": 5.64, "rms_fermi_velocity_1e5_m_per_s": 3.87, "resistivity_times_mean_free_path_1e-16_ohm_m2": 6.7, "lowest_plasma_frequency_eV": 4.0, "highest_plasma_frequency_eV": 6.3, "resistivity_times_mean_free_path_along_best_axis_1e-16_ohm_m2": 5.68, "resistivity_times_mean_free_path_along_worst_axis_1e-16_ohm_m2": 10.5}, "structure": {"cell": {"a": 3.798, "c": 11.366}, "sites": [["Rh", "1a", 0, 0, 0], ["Rh", "2e", 0, 0.5, 0.5], ["Rh", "2g", 0, 0, 0.3344], ["Rh", "4i", 0, 0.5, 0.1657], ["Ir", "2h", 0.5, 0.5, 0.3288], ["Cu", "1c", 0.5, 0.5, 0]], "relaxed_in": "r²SCAN", "starting_structure": "a calculated one from the Alexandria database"}, "ground_state": {"method": "r²SCAN", "program": "dft", "energy_above_hull_meV_per_atom": 27, "magnetic_order": "none"}, "notes_on_the_results": {"notes": ["The plasma frequency is 6.30 eV in the ab plane and 4.00 along c, with a root mean square of 5.64. On their own k-mesh, these sums have 1.11 states per eV and atom at the Fermi level.", "The resistivity times λ is 5.68 × 10⁻¹⁶ Ω m² in the ab plane and 10.5 along c, with a harmonic mean of 6.70."]}, "run_times": {"this_property": ["r²SCAN single point with band energies (12 atoms, 288 k-points, bands at 56 k-points): 37 s on 4 vCPUs (Intel Xeon).", "r²SCAN single point with band energies, 11 runs (12 atoms, 288 k-points): from 13 s (bands at 126 k-points) to 51 s (bands at 383 k-points) on 16 vCPUs, summing to 4.3 min.", "BoltzTraP2, band interpolation and Boltzmann transport, 5 runs (12 atoms, 17 bands): from 5 s (56 irreducible k-points) to 37 s (2,052 irreducible k-points) on 4 vCPUs (AMD EPYC), summing to 66 s.", "Together these used 76 vCPU-minutes."]}}